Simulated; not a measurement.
{"formula": "BaRhSn3", "space_group": "I4mm", "property": "orbital make-up of the electronic states", "method": {"name": "r²SCAN, with Löwdin's projections of the states", "program": "our DFT code", "known_error": "In our tests on 61 crystals, our DFT code and VASP agreed within 0.05 eV on a centre and 1 point on a share nine times in ten, but another choice of orbitals often changes a share by 10 to 60% of itself, and typically moves a centre by 0.1 eV, or by 0.3 for an early metal's d and 0.7 for a metal's p."}, "notes": ["Our DFT code projects the states on free atoms' orbitals, made orthogonal by Löwdin's method, and our own script averages over energy, so counts and shares are approximate.", "A shell's centre is the mean energy of the middle 80% of its filled states, over all its element's atoms, and its marks are the means around their 10% and 90% points. Its count includes its share of the bonds, so a formally empty shell has one too.", "Energies are from the Fermi level, and states are counted down to −12 eV, or −17 for Ba 5p, Sn 5s and Sn 5p. A shell may have gaps between its marks, so its centre is a mean and needn't be a level. Weight in a distant band can pull a mark far out, and the centre too.", "Densities of states are of both spins, and are converged to about 5%, except beside narrow peaks and in dips. Those at the Fermi level are averaged over about 0.1 eV, so beside a steep edge they take in its tail.", "The rest of the states lies in shells that aren't named, such as most elements' outer s, or in no orbital, as between the atoms. Most metals' empty p shells aren't projected on, so their neighbours' counts and shares take in part of that weight.", "The empty d shell of Ba is projected on for the shares, and not for the counts.", "The d shell of Ba is wide enough to take in part of the neighbours' states, so its weight at the Fermi level can be too high.", "These states are calculated without spin–orbit coupling, which would split Ba 5p and Sn 5p."], "structure": {"cell": {"a": 4.882, "c": 11.161}, "sites": [["Ba", "2a", 0, 0, 0], ["Rh", "2a", 0, 0, 0.3443], ["Sn", "2a", 0, 0, 0.5766], ["Sn", "4b", 0, 0.5, 0.2502]], "relaxed_in": "r²SCAN", "starting_structure": "a calculated one, made by putting other elements into a structure from the Materials Project or the Crystallography Open Database and relaxing it with the learned potential PET-OMat"}, "values": {"filled_shells": {"Ba 5p": {"electrons_per_atom": 6.0, "centre_eV": -13.53, "lower_mark_eV": -13.6, "upper_mark_eV": -12.8}, "Rh 4d": {"electrons_per_atom": 8.6, "centre_eV": -2.27, "lower_mark_eV": -3.7, "upper_mark_eV": -1.0}, "Sn 5s": {"electrons_per_atom": 1.5, "centre_eV": -7.1, "lower_mark_eV": -9.4, "upper_mark_eV": -3.0}, "Sn 5p": {"electrons_per_atom": 2.8, "centre_eV": -2.62, "lower_mark_eV": -7.0, "upper_mark_eV": -0.5}}, "states_at_the_fermi_level_per_eV_per_atom": 0.38, "mean_states_per_eV_per_atom_in_ranges_from_the_fermi_level": {"−1.5 to 0 eV": 0.68, "−0.3 to 0 eV": 0.52, "0 to 0.3 eV": 0.34, "0 to 1.5 eV": 0.3}, "shares_at_the_fermi_level_percent": {"Sn 5p": 49, "Rh 4d": 22, "Ba 5d": 14, "Sn 5s": 9, "the rest": 5}, "states_at_the_fermi_level_per_eV_per_atom_of_its_element": {"Ba 5d": 0.27, "Rh 4d": 0.42, "Sn 5s": 0.057, "Sn 5p": 0.3}}, "ground_state": {"method": "r²SCAN", "program": "our DFT code", "energy_above_hull_meV_per_atom": 0, "magnetic_order": "none"}, "notes_on_the_results": {"notes": ["Within 1.5 eV of the Fermi level the density of states, per eV and atom and averaged over about 0.1 eV, is highest (0.93) at −1.45 eV. Within 1.5 eV of the Fermi level it is lowest (0.18) at +1.45 eV."]}, "run_times": {"this_property": ["Our DFT code, r²SCAN single point with density of states, 2 runs (5 atoms, 8×8×8 k-mesh, 15×15×15 k-mesh for the density of states): 67 to 70 s each on 4 vCPUs (AMD EPYC).", "Of these, the runs added for the analysis of the shells (methods run: r²SCAN) used 4.5 vCPU-minutes.", "Of these, the runs added for the analysis of the Fermi level (methods run: r²SCAN) used 4.7 vCPU-minutes.", "A calculation may also rest on runs that weren't added for it."]}}